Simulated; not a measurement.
{"formula": "PdAu2Sn3", "space_group": "R-3c", "property": "optical response and colour of a metal", "method": {"name": "r²SCAN", "program": "dft", "known_error": "In our tests on 21 metals, its reflectance near 633 nm missed the measured one by 4 percentage points in the median, but by 19 to 28 in copper, TiN and AuAl₂, and in an earlier test by 38 in VN."}, "notes": ["The spectrum is that of independent particles, without local fields or spin–orbit coupling. The free electrons' damping isn't calculated, but taken as 0.1 eV. The transitions between bands are smeared by 0.1 eV, and their lifetimes, which would smooth peaks and dips, are left out.", "A reflectance is a flat surface's at normal incidence, and the colour is that of its mirror reflection in daylight. They and ε are means over polarisations. The film is free-standing and has that mean ε, and the sunlight is AM1.5G. The sphere is far smaller than the wavelength, and a value for a range is a mean over photon energy.", "r²SCAN puts the filled d bands of Au too high, so any transitions from them begin too low, in a true metal by some tenths of an eV.", "The lowest plasmon is taken as the first energy at which ε₁ rises through zero with an ε₂ under 2, or under 5 if that zero is sharp. The strongest peak of energy loss can lie far higher. Over 8 eV ε₁ often grazes zero, so the plasmon can be many eV wide, and another zero could have counted. Its energy hasn't been tested against measurement."], "values": {"unscreened_plasma_energy_of_free_electrons_eV": 6.57, "least_unscreened_plasma_energy_over_polarisations_eV": 6.26, "polarisation_of_plasmon_and_onset": "none, as they are those of the mean ε", "lowest_plasmon_eV": 12.13, "interband_onset_eV": null, "reflectance_percent": {"450 nm": 70, "550 nm": 77, "633 nm": 76, "650 nm": 75}, "permittivity_at_633_nm": {"ε1": -21, "ε2": 24}, "interband_ε2": {"0.5 eV": 41, "0.75 eV": 49, "1 eV": 52, "1.25 eV": 39, "1.5 eV": 35, "2 eV": 22, "3 eV": 7.8, "5 eV": 4.3}, "plasmonic_quality_−ε1/ε2_at_633_nm": 0.87, "colour_CIELAB": {"L*": 90, "a*": -2, "b*": 5, "C*": 6}, "sunlight_absorbed_by_an_opaque_piece_percent": 25, "daylight_through_a_10_nm_film_percent": 20, "width_of_hyperbolic_range_eV": 0.0, "absorption_of_a_small_sphere_in_water_um2_per_um3": {"400 to 700 nm": 15, "700 to 1350 nm": 3.1}, "mean_interband_ε2_from_800_to_2500_nm": 44}, "structure": {"cell": {"a": 7.336, "c": 16.865}, "sites": [["Pd", "6b", 0, 0, 0], ["Au", "12c", 0, 0, 0.1676], ["Sn", "18e", 0.3435, 0, 0.25]], "relaxed_in": "r²SCAN", "starting_structure": "a calculated one from the Alexandria database"}, "ground_state": {"method": "r²SCAN", "program": "dft", "energy_above_hull_meV_per_atom": 8, "magnetic_order": "none"}, "notes_on_the_results": {"notes": ["The free electrons' plasma energy is 6.57 eV (6.7 across c and 6.3 along c). With the transitions between bands, the lowest plasmon lies at 12.13 eV, where the mean ε₁ rises through zero and ε₂, with the free electrons' part, is 1.3.", "The mean ε₂ of the transitions between bands is already over 1 at 0.3 eV, the lowest energy that is looked at, so no onset is given. A clear window, in which it stays under 1 just above the plasmon, is looked for only where the plasmon lies under 5 eV.", "At 633 nm, by axis, ε is −27 + 20i across c and −9.5 + 32i along c. Depending on the polarisation, it reflects 81% across c and 67% along c, a contrast of 14 points.", "The absorption of a small sphere of it in water has no strong, clear peak between 0.5 and 5 eV, but rises to 116 μm² per μm³ by 5 eV. The sphere's plasmon needs ε₁ near −3.5 and a small ε₂."]}, "run_times": {"this_property": ["r²SCAN single point with independent-particle optics (12 atoms, 6×6×6 k-mesh, 185 bands, k·p interpolation between the k-points): 2.5 min on 4 vCPUs (AMD EPYC)."]}}